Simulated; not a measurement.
{"formula": "Li2MnIrO6", "space_group": "C2", "property": "magnetocrystalline anisotropy and orbital moments", "method": {"name": "r²SCAN with spin–orbit coupling, in the projected form, by second variation, without the spins' canting", "program": "dft", "known_error": "Our tests hardly cover such a crystal, and so don't give its error. r²SCAN has no unique form for spins that can tilt. On 60 random magnets with small cells, in the DFT code but with older PAW data and coarser k-meshes, the spin–orbit part in its multicollinear form, which we trust less, differed from the projected form's by a median of 21%, and had the other sign for 6."}, "notes": ["With so heavy an element, second variation can be a third off a self-consistent result.", "With 4d and 5d ions we have set three insulators against measurements, whose sizes are uncertain by a factor of two or three. For SrRu₂O₆ and NaOsO₃ r²SCAN gave the measured easy axis, but a smaller size, by up to about five times, or fifteen with canting left out. For (NH₄)₂ReF₆, with rubidium standing in for its ammonium, it gave about twice the size that a powder's susceptibility suggests, and the other sign.", "The anisotropy is for 0 K, and includes the dipolar energy. We haven't tested the orbital moments against measurements.", "An element's sites are numbered as they come in the structure.", "The remaining notes are on the crystal's structure and ground state.", "The magnetic orders were compared without spin–orbit coupling, which is strong on Ir, and can change which is lowest.", "r²SCAN+U can choose the wrong magnetic order, or give one to a crystal that really has none."], "caution": "The crystal's structure or ground state is in some doubt; see the notes after the results.", "structure": {"cell": {"a": 4.91, "b": 8.896, "c": 4.927, "beta": 105.62}, "sites": [["Li", "2a", 0, 0, 0], ["Li", "2a", 0, 0.2981, 0], ["Mn", "2b", 0, 0.8169, 0.5], ["Ir", "2b", 0, 0.4917, 0.5], ["O", "4c", 0.2036, 0.6551, 0.7198], ["O", "4c", 0.2413, 0.9593, 0.7288], ["O", "4c", 0.2514, 0.8449, 0.2726]], "relaxed_in": "r²SCAN+U (U = 1.7 eV on Mn)", "starting_structure": "a calculated one from the Open Quantum Materials Database"}, "values": {"anisotropy_constant_MJ_per_m3": 20.1, "anisotropy_energy_meV_per_magnetic_atom": 6.5, "easy_axis": "[0.17 0 1]", "hard_axis": "b", "direction_is_clear_of_the_known_error": null, "orbital_moments_μB": {"spins along [0.17 0 1]": {"Mn": -0.02, "Ir": -0.028, "O1": 0.015, "O2": 0.012, "O3": 0.017}, "spins along [1 0 0.10]": {"Mn": -0.019, "Ir": -0.01, "O1": 0.015, "O2": 0.003, "O3": 0.016}}}, "ground_state": {"method": "r²SCAN+U", "program": "dft", "energy_above_hull_meV_per_atom": 75, "magnetic_order": "antiferromagnetic"}, "notes_on_the_results": {"notes": ["In the calculated order, spins are opposed in all of the Ir–Mn pairs at 2.90 Å. The real crystal's pattern can be another.", "These values may be far off, even in sign, since it is an insulator whose Ir has a d orbital of the minority spin that is 54% full.", "Spin–orbit coupling is added to the collinear state by second variation. In r²SCAN the spin moments within atomic spheres are Mn ±2.44, Ir ±1.08, O1 ±0.23, O2 ±0.15, O3 ±0.16 μB. This calculation leaves out the U, so its moments and gap differ from the ground state's. The magnetic atoms are taken to be those of Mn and Ir. Without spin–orbit coupling, and on a rough k-mesh, the gap is about 0.7 eV.", "The easiest direction comes out as [0.17 0 1]. Spins along [1 0 0.10] cost 6.49 meV per magnetic atom more, and along b, the hardest, 6.78. The barrier between the first two is K = 20.06 MJ/m³, to within about 0.04 from the k-points and their smearing.", "In meV per magnetic atom, the energy along [1 0 0.10] less that along [0.17 0 1] is made of +6.47 from spin–orbit coupling in second variation and +0.01 from the dipolar fields between the atoms (without a sample's shape). Half the change in each element's spin–orbit energy is Li +0.00, Mn −0.01, Ir +6.71, O +0.13. That splits what two elements cause together equally between them, and would add up to the first part if second order were exact.", "Orbital moments are means over a site's atoms, projected on orthogonalised (Löwdin) atomic orbitals, in second variation, and positive where parallel to the atom's spin.", "The dipolar part is summed over the spin density of the run without spin–orbit coupling. It leaves out each atom's field on itself, taking an atom to be all the points that lie nearest to it. With touching spheres as the atoms, it would be +0.02 meV per magnetic atom, in place of +0.01.", "In its projected form, r²SCAN sees the spin density only along the direction that is being tested, so a tilt of the spins away from that direction has no exchange field. Symmetry lets the spins cant when they lie along some of these directions. The projected form leaves out the energy of that canting, which can exceed the whole anisotropy, and reverse its sign. Second variation in the multicollinear form, which includes canting but can also give an ion a false anisotropy, above all one of spin ½, would make the whole energy along [1 0 0.10] less that along [0.17 0 1] +9.66 meV per magnetic atom, in place of +6.49.", "The finest k-mesh has 600 points, with a smearing of 0.05 eV. The directions are compared by their free energies at that smearing. The PAW data and the cutoff, of 627 eV, are the defaults of the DFT code.", "The remaining notes are on the crystal's structure and ground state.", "The crystal has moments on Ir, which has no U, and in our tests on such compounds the gap in r²SCAN+U was typically a third of HSE06's."]}, "run_times": {"this_property": ["r²SCAN single point (20 atoms, 75 k-points, spin-polarised): 30 s on 4 vCPUs (Intel Xeon).", "NumPy and SciPy, dipolar sum over the spin density: 11 s on 4 vCPUs (Intel Xeon).", "r²SCAN single point with force-theorem magnetic anisotropy, continued from the converged state, 2 runs (20 atoms, 75 k-points, 600-point k-mesh for the non-self-consistent bands, spin-polarised): 7.5 to 8.3 min each on 4 vCPUs (Intel Xeon).", "Together these used 66 vCPU-minutes."]}}